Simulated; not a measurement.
{"formula": "CsGa2PaBr8", "space_group": "P-1", "property": "relaxed structure and formation energy", "method": {"name": "r²SCAN+rVV10", "program": "dft", "known_error": "On compounds of Pa to Cm in our tests, with or without rVV10, it missed over 50 measured formation enthalpies by 0.07 to 0.08 eV per atom and 147 volumes by 2.2% on average. Its competing phases and elements may have used any of our builds. Put on one zero, their energies agreed within 0.13 meV per atom in nine of ten, but about one magnetic run in fifty ended in another state."}, "notes": ["The values with spin–orbit coupling rest on a further run, with no atom moved. All the others leave it out. With Pa to Cm we haven't tested the coupling's effect on the formation energy against measurement, and it can differ much between functionals and between programs.", "The hull is built from a list of measured and predicted phases of these elements, in the same method. Most of those were relaxed by a learned potential and then loosely by DFT, which in a few left the potential's cell as it was.", "In our tests the cohesive energies of Th to Cm missed by up to 1 eV per atom.", "A label such as Br1 counts that element's sites, in the structure's order.", "Our list of phases has no other structure of this formula, so none was compared.", "Few compounds of Pa have been made, so a missing competing phase is likelier than usual.", "Protactinium has no stable isotope, so this crystal is radioactive.", "Where empty 5f levels set the gap, that in r²SCAN+rVV10 can be far narrower than a hybrid functional's, and we haven't tested it against measurement.", "With spin–orbit coupling a gap in r²SCAN+rVV10 is usually too narrow, so it needn't be nearer the real one than the gap without."], "caution": "Some of these results are doubtful; see the notes after them.", "structure": {"cell": {"a": 7.121, "b": 6.92, "c": 9.432, "alpha": 67.13, "beta": 85.09, "gamma": 87.74}, "sites": [["Cs", "1a", 0, 0, 0], ["Ga", "2i", 0.5138, 0.424, 0.2267], ["Pa", "1b", 0, 0, 0.5], ["Br", "2i", 0.0403, 0.3477, 0.227], ["Br", "2i", 0.225, 0.7754, 0.3755], ["Br", "2i", 0.2909, 0.1268, 0.6048], ["Br", "2i", 0.4706, 0.7719, -0.0302]], "relaxed_in": "r²SCAN+rVV10", "before_relaxation": {"source": "a calculated one from the Alexandria database", "space_group": "P-1", "cell": {"a": 7.345, "b": 7.791, "c": 9.79, "alpha": 68.14, "beta": 87.44, "gamma": 86.9}, "sites": [["Cs", "1a", 0, 0, 0], ["Ga", "2i", 0.4969, 0.375, 0.2172], ["Pa", "1b", 0, 0, 0.5], ["Br", "2i", 0.0571, 0.2956, 0.2386], ["Br", "2i", 0.211, 0.7772, 0.3963], ["Br", "2i", 0.291, 0.0886, 0.6166], ["Br", "2i", 0.4621, 0.7385, 0.0175]]}}, "values": {"formation_energy_eV_per_atom": -1.309, "energy_above_hull_meV_per_atom": 102, "cohesive_energy_eV_per_atom": 3.44, "band_gap_eV": 0.84, "gap_is_direct": true, "least_direct_gap_eV": 0.84, "density_g_per_cm3": 4.45, "volume_Å3_per_atom": 35.55, "magnetic_order": "none", "formation_energy_with_spin_orbit_eV_per_atom": -1.315, "band_gap_with_spin_orbit_eV": 0.71, "least_direct_gap_with_spin_orbit_eV": 0.73, "dimensions_of_bonding": 3, "is_polar": false, "nearest_neighbours_Å": {"Ga–Br": 2.68, "Pa–Br": 2.68, "Cs–Br": 3.68}, "neighbours": {"Cs": "12 Br at 3.68 to 4.22 Å [distorted CsBr₁₂ icosahedron]", "Ga": "2 Br at 2.68 and 2.70 Å (84° apart) [1 more Br at 3.43 Å]", "Pa": "6 Br (2 at 2.68, 2 at 2.69 and 2 at 2.76 Å) [PaBr₆ octahedron]", "Br1": "1 Pa at 2.76 Å and 2 Cs at 3.82 and 4.19 Å", "Br2 and Br3": "1 Pa at 2.68 to 2.69 Å and 1 Cs at 3.74 to 3.90 Å", "Br4": "2 Ga at 2.68 and 2.70 Å (96° apart) and 2 Cs at 3.68 and 4.22 Å"}, "lowest_mixture_of_other_formulas": [{"formula": "CsGaBr4", "space_group": "P2_1/c", "share_of_atoms": 0.5, "formation_energy_eV_per_atom": -1.416, "structure_is_by_analogy": true}, {"formula": "PaBr4", "space_group": "I4_1/a", "share_of_atoms": 0.417, "formation_energy_eV_per_atom": -1.688, "structure_is_by_analogy": true}, {"formula": "Ga", "share_of_atoms": 0.083}], "energy_above_that_mixture_meV_per_atom": 102}, "notes_on_the_results": {"notes": ["DFT reaches this structure both by itself and after a learned potential has taken the relaxation's first steps. No distortion of lower symmetry was looked for, except any that an order of spins or orbitals brings, so the crystal may be unstable against one.", "The crystal's relaxation moved far from the starting structure.", "The formation energy is relative to bcc Cs, α-Ga, tetragonal Pa and solid Br₂.", "The PaBr₄ in the mixture lies 4 meV per atom below a measured form, which is in space group I4_1/amd (COD 1527192).", "No moments survive from a start with parallel spins.", "The band gap is direct, at the zone-boundary point k = (0.5, 0.5, 0). The conduction bands are as low at the zone-boundary point k = (0.5, 0.5, 0.5), to within 0.01 eV. Here k is in the reciprocal axes of the conventional cell."]}, "run_times": {"relaxation_and_ground_state": ["The learned potential PET-MAD, first guess at the structure, which DFT may not use (12 atoms): 19 s on 4 vCPUs (AMD EPYC).", "r²SCAN+rVV10 single point, 4 runs (12 atoms): from 12 s (3×3×3 k-mesh, spin-polarised) to 16 s (128 k-points) on 16 vCPUs (Intel Xeon), summing to 59 s.", "r²SCAN+rVV10 single point (12 atoms, 32 k-points): 32 s on 4 vCPUs (Intel Xeon).", "r²SCAN+rVV10 relaxation, 4 runs (12 atoms): from 15 s (18 k-points, 6 steps) to 45 s (48 k-points, 11 steps) on 16 vCPUs (Intel Xeon), summing to 1.8 min.", "r²SCAN+rVV10 single point with band energies, 3 runs (12 atoms, 72 k-points): from 10 s (bands at 190 k-points) to 20 s (bands at 30 k-points) on 16 vCPUs, summing to 45 s.", "r²SCAN+rVV10+SOC single point with band energies, 2 runs (12 atoms, 32 k-points): 26 s (with a search for the band edges over many further k-points) and 28 s (bands at 12 k-points) on 16 vCPUs (Intel Xeon).", "Together these used 74 vCPU-minutes."]}}